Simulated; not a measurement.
{"formula": "Ag2Sc2SnS6", "space_group": "C2/m", "property": "band gap", "method": {"name": "HSE06, without phonons or spin–orbit coupling, but for the values that name the coupling", "program": "dft", "known_error": "In our tests on 80 compounds of Cu or Ag, HSE06 missed the measured gap by 0.35 eV on average, and was usually too narrow."}, "notes": ["HSE06's band edges were sought on its k-mesh, at points where the ground state's bands lie at or near their edges, and where its own levels pointed to a narrower gap. So a place that symmetry doesn't fix is usually taken from those bands, and is only rough.", "The change that spin–orbit coupling makes to the gap is from HSE06 made self-consistent with it.", "Coordinates of k are in the reciprocal axes of the conventional cell."], "values": {"band_gap_eV": 1.53, "gap_type": "indirect", "valence_top_at": "zone-boundary point k = (0.5, 0.5, 0)", "conduction_bottom_at": "near k = (0.63, 0, −0.45)", "least_direct_gap_eV": 1.76, "least_direct_gap_at": "near k = (0.62, 0, −0.09)", "band_gap_with_spin_orbit_eV": 1.53, "least_direct_gap_with_spin_orbit_eV": 1.75}, "structure": {"cell": {"a": 6.446, "b": 11.225, "c": 6.67, "beta": 102.64}, "sites": [["Ag", "4g", 0, 0.1522, 0], ["Sc", "4h", 0, 0.3336, 0.5], ["Sn", "2c", 0, 0, 0.5], ["S", "4i", 0.2766, 0, 0.2798], ["S", "8j", 0.2142, 0.1662, 0.7221]], "relaxed_in": "r²SCAN", "starting_structure": "a calculated one from the Alexandria database"}, "ground_state": {"method": "r²SCAN", "program": "dft", "energy_above_hull_meV_per_atom": 34, "band_gap_eV": 0.91, "band_gap_with_spin_orbit_eV": 0.91, "magnetic_order": "none"}, "run_times": {"this_property": ["HSE06 single point with band energies, 2 runs (11 atoms): 15 s (18 k-points, bands at 3 k-points) and 37 s (80 k-points, bands at 6 k-points) on 16 vCPUs (AMD EPYC).", "HSE06+SOC single point with band energies (11 atoms, 18 k-points, bands at 3 k-points): 99 s on 16 vCPUs (AMD EPYC).", "Together these used 40 vCPU-minutes."]}}